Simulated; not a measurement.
{"formula": "MnPtZn2", "space_group": "Pmmn", "property": "electric field gradients and quadrupole couplings", "method": {"name": "r²SCAN", "program": "dft", "known_error": "These runs use the DFT code's usual PAW data, as the ground state did."}, "notes": ["The gradients are for atoms at rest. Vzz is the tensor's principal value of largest size. A coupling is the size of eQVzz/h, for the isotope's tabulated quadrupole moment Q (Stone, IAEA, INDC(NDS)-0833, 2021).", "Spin–orbit coupling is left out, which can move the gradients at and beside Pt. In our tests it moved some heavy elements' by next to nothing, and Bi's in Bi₂Se₃ by over half.", "We haven't compared a gradient at Pt with measurement, so the known error doesn't cover it.", "The remaining notes are on the crystal's structure and ground state.", "r²SCAN can give a metal moments that are too large, or that the real one lacks, and can choose the wrong order."], "caution": "Some of these results are doubtful; see the notes after them.", "values": {"sites": {"Mn": {"Vzz_1e21_V_per_m2": 3.11, "asymmetry": 0.61, "isotope": "55Mn", "quadrupole_coupling_size_MHz": 24.8, "highest_NQR_line_MHz": 7.01}, "Pt": {"Vzz_1e21_V_per_m2": -4.96, "asymmetry": 0.29, "Vzz_axis": "at 87° to its shortest bond (to Zn)"}, "Zn": {"Vzz_1e21_V_per_m2": 1.94, "asymmetry": 0.99, "isotope": "67Zn", "quadrupole_coupling_size_MHz": 5.72, "highest_NQR_line_MHz": 1.51}}}, "structure": {"origin_choice": 2, "cell": {"a": 4.429, "b": 5.505, "c": 4.656}, "sites": [["Mn", "2a", 0.25, 0.25, 0.1568], ["Pt", "2b", 0.25, 0.75, 0.1821], ["Zn", "4e", 0.25, 0.5033, 0.673]], "relaxed_in": "r²SCAN", "starting_structure": "a calculated one from the Open Quantum Materials Database"}, "ground_state": {"method": "r²SCAN", "program": "dft", "energy_above_hull_meV_per_atom": 0, "magnetic_order": "antiferromagnetic"}, "notes_on_the_results": {"notes": ["At Pt, a coarser mesh of k-points changes the gradient by 6%.", "By Löwdin's projections in the DFT code, Pt's d orbitals hold 9.27 electrons, and dxy + dx²−y² − (dxz + dyz)/2 − dz² is +0.01, with z along the axis of Vzz. These counts move charge from anions to cations, so they compare only between sites with like neighbours, and to about 0.03 electron. A positive imbalance makes Vzz more positive, but uneven p orbitals, which aren't counted, often outweigh it.", "The gradient at Pt is what is left of large parts that cancel.", "At Mn and Zn, a coarser mesh of k-points may change the gradient by up to a quarter, or by 0.04 × 10²¹ V/m² where it is small.", "The gradients are those of the magnetic state, whose order, uneven filling of the orbitals or slight distortion can give a site a gradient or an asymmetry that the structure's symmetry forbids. Where it makes a site's atoms differ, the largest is given. Vzz runs from −1.73 to +1.94 at Zn. An NQR line leaves out the hyperfine field of that order, which would split it.", "Where the asymmetry is near 1, Vzz's sign and axis say little.", "The remaining notes are on the crystal's structure and ground state.", "Learned potentials relaxed some other structures of this formula and put them higher, and DFT didn't calculate them, so one may still be lower.", "A non-collinear magnetic order, of which none was calculated, is likely to be lower.", "In its magnetic order, a distortion strains the crystal by up to 0.5% and shifts atoms by up to 0.05 Å, which is averaged out in the structure that is given."]}, "run_times": {"this_property": ["r²SCAN single point with electric field gradients (16 atoms, 784 k-points, spin-polarised): 3.5 min on 16 vCPUs (Intel Xeon).", "r²SCAN single point with electric field gradients on a coarser k-mesh as a check (16 atoms, 384 k-points, spin-polarised): 49 s on 16 vCPUs (Intel Xeon).", "r²SCAN single point (16 atoms, 384 k-points, spin-polarised): 82 s on 16 vCPUs (AMD EPYC).", "Together these used 91 vCPU-minutes."]}}